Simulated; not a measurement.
{"series": "The ions of Si(NH2)₂₋ₙ(NMe2)ₙ, in the gas", "what_changes": "the number of NH2 ligands that NMe2 replaces, n", "about": "These values are gathered from the members' own records, and the series may have further members that aren't given here. A pair of members is compared in the methods that have both. The methods disagree on it if two put it in opposite orders, each by more than any stated margin, and it's otherwise too close to tell if one is within that margin. Signs are counted likewise. A percentage is null where the mean size is within the margin. Agreement between methods doesn't show that they're right.", "quantities": [{"quantity": "the vertical ionisation energy, in eV", "methods_and_checks": ["Single points in PySCF, in a triple-zeta basis with diffuse functions (quadruple zeta for CCSD(T)), on ωB97X-D3(BJ) structures, with a shared spin–orbit shift and, unless the value is vertical, zero-point energy. A member may never have been made. The check that follows covers only the members that are marked as within it. On 58 measured vertical ionisation energies of main-group molecules (all closed-shell, and mostly halides, hydrides and organics), ωB97M-V is off by a mean of 0.14 eV (1.3%), which passes the limit of 3% that was set beforehand, as do its trends."], "members": [{"member": "Si(NH2)2", "ωB97M-V": 8.83, "PBE0-D3(BJ)": 8.66, "r²SCAN-D4": 8.53, "B2GP-PLYP-D3(BJ)": 8.71, "CCSD(T)": 8.84}, {"member": "Si(NH2)(NMe2)", "ωB97M-V": 8.53, "PBE0-D3(BJ)": 8.31, "r²SCAN-D4": 8.16, "B2GP-PLYP-D3(BJ)": 8.48, "CCSD(T)": 8.51}, {"member": "Si(NMe2)2", "ωB97M-V": 7.79, "PBE0-D3(BJ)": 7.54, "r²SCAN-D4": 7.37, "B2GP-PLYP-D3(BJ)": 7.69, "CCSD(T)": 7.81}], "agreement": {"margin": 0.05, "all methods": {"on_each_member's_sign": {"agree": 3, "disagree": 0}, "on_each_pair's_order": {"agree": 3, "disagree": 0}}, "PBE0-D3(BJ) against ωB97M-V": {"on_each_member's_sign": {"agree": 3, "disagree": 0}, "on_each_pair's_order": {"agree": 3, "disagree": 0}, "mean_difference": -0.213, "mean_absolute_difference_as_percent_of_the_mean_size": 2.5, "mean_absolute_difference_in_changes_between_members_as_percent_of_their_mean_size": 7.7}, "r²SCAN-D4 against ωB97M-V": {"on_each_member's_sign": {"agree": 3, "disagree": 0}, "on_each_pair's_order": {"agree": 3, "disagree": 0}, "mean_difference": -0.363, "mean_absolute_difference_as_percent_of_the_mean_size": 4.3, "mean_absolute_difference_in_changes_between_members_as_percent_of_their_mean_size": 11.5}, "B2GP-PLYP-D3(BJ) against ωB97M-V": {"on_each_member's_sign": {"agree": 3, "disagree": 0}, "on_each_pair's_order": {"agree": 3, "disagree": 0}, "mean_difference": -0.09, "mean_absolute_difference_as_percent_of_the_mean_size": 1.1, "mean_absolute_difference_in_changes_between_members_as_percent_of_their_mean_size": 6.7}, "CCSD(T) against ωB97M-V": {"on_each_member's_sign": {"agree": 3, "disagree": 0}, "on_each_pair's_order": {"agree": 3, "disagree": 0}, "mean_difference": 0.00333, "mean_absolute_difference_as_percent_of_the_mean_size": 0.2, "mean_absolute_difference_in_changes_between_members_as_percent_of_their_mean_size": 3.8}}}, {"quantity": "the adiabatic ionisation energy, in eV", "methods_and_checks": ["Single points in PySCF, in a triple-zeta basis with diffuse functions (quadruple zeta for CCSD(T)), on ωB97X-D3(BJ) structures, with a shared spin–orbit shift and, unless the value is vertical, zero-point energy. A member may never have been made. Each ion has the lowest form that any start reached. Other isomers weren't searched for, and may lie lower. The check that follows covers only the members that are marked as within it. On 34 measured adiabatic ionisation energies of main-group molecules (mostly small hydrides, halides and alkyls, and none of Ga, In, Sn or Zn), ωB97M-V is off by a mean of 0.16 eV (1.6%), which passes the limit of 3% that was set beforehand, as do its trends."], "members": [{"member": "Si(NH2)2", "ωB97M-V": 8.28, "PBE0-D3(BJ)": 8.08, "r²SCAN-D4": 7.97, "B2GP-PLYP-D3(BJ)": 8.13, "CCSD(T)": 8.28}, {"member": "Si(NH2)(NMe2)", "ωB97M-V": 7.97, "PBE0-D3(BJ)": 7.76, "r²SCAN-D4": 7.65, "B2GP-PLYP-D3(BJ)": 7.8, "CCSD(T)": 7.95}, {"member": "Si(NMe2)2", "ωB97M-V": 7.56, "PBE0-D3(BJ)": 7.34, "r²SCAN-D4": 7.23, "B2GP-PLYP-D3(BJ)": 7.38, "CCSD(T)": 7.53}], "agreement": {"margin": 0.05, "all methods": {"on_each_member's_sign": {"agree": 3, "disagree": 0}, "on_each_pair's_order": {"agree": 3, "disagree": 0}}, "PBE0-D3(BJ) against ωB97M-V": {"on_each_member's_sign": {"agree": 3, "disagree": 0}, "on_each_pair's_order": {"agree": 3, "disagree": 0}, "mean_difference": -0.21, "mean_absolute_difference_as_percent_of_the_mean_size": 2.6, "mean_absolute_difference_in_changes_between_members_as_percent_of_their_mean_size": 2.8}, "r²SCAN-D4 against ωB97M-V": {"on_each_member's_sign": {"agree": 3, "disagree": 0}, "on_each_pair's_order": {"agree": 3, "disagree": 0}, "mean_difference": -0.32, "mean_absolute_difference_as_percent_of_the_mean_size": 4.0, "mean_absolute_difference_in_changes_between_members_as_percent_of_their_mean_size": 2.8}, "B2GP-PLYP-D3(BJ) against ωB97M-V": {"on_each_member's_sign": {"agree": 3, "disagree": 0}, "on_each_pair's_order": {"agree": 3, "disagree": 0}, "mean_difference": -0.167, "mean_absolute_difference_as_percent_of_the_mean_size": 2.1, "mean_absolute_difference_in_changes_between_members_as_percent_of_their_mean_size": 4.2}, "CCSD(T) against ωB97M-V": {"on_each_member's_sign": {"agree": 3, "disagree": 0}, "on_each_pair's_order": {"agree": 3, "disagree": 0}, "mean_difference": -0.0167, "mean_absolute_difference_as_percent_of_the_mean_size": 0.2, "mean_absolute_difference_in_changes_between_members_as_percent_of_their_mean_size": 4.2}}}, {"quantity": "the peak of the total cross section for ionisation by electrons, in Å²", "methods_and_checks": ["The binary-encounter-Bethe (BEB) model, on PySCF's Hartree–Fock orbitals with its threshold moved to DFT's ionisation energy, or on G₀W₀'s levels from ωB97X-D3(BJ). Both have core potentials beyond Ne. On 13 measured peak cross sections of main-group molecules (etchants, CO2 and halides of Si, Ga, Ge and Sn), BEB on Hartree–Fock's levels is off by a mean of 1.54 Å² (20.6%), and it misses the limits that were set beforehand (20% in values, 50% in their differences, and 85% of those with the right sign). On those 13, BEB on G₀W₀'s levels is off by 22.7%, and misses the limits too. On 7 more (alcohols, oxides of nitrogen and C2H2), which are too few to judge, the two are off by 12.5% and 20.6%, or 16.1% and 19.5% with a rough value for SiMe4."], "members": [{"member": "Si(NH2)2", "BEB on Hartree–Fock's levels": 8.48, "BEB on G₀W₀'s levels": 9.29}, {"member": "Si(NH2)(NMe2)", "BEB on Hartree–Fock's levels": 13.5, "BEB on G₀W₀'s levels": 15.0}, {"member": "Si(NMe2)2", "BEB on Hartree–Fock's levels": 18.7, "BEB on G₀W₀'s levels": 20.9}], "agreement": {"BEB on G₀W₀'s levels against BEB on Hartree–Fock's levels": {"on_each_member's_sign": {"agree": 3, "disagree": 0}, "on_each_pair's_order": {"agree": 3, "disagree": 0}, "mean_difference": 1.5, "mean_absolute_difference_as_percent_of_the_mean_size": 11.1, "mean_absolute_difference_in_changes_between_members_as_percent_of_their_mean_size": 13.6}}}, {"quantity": "the mean static electronic polarisability, in Å³", "methods_and_checks": ["ωB97M-V without its VV10 term, in PySCF, with all electrons in x2c-TZVPPall and diffuse functions. The polarisability is the electronic part alone, from the dipole in small static fields. The check that follows covers only the members that are marked as within it. On 16 measured polarisabilities (of hydrides, halides, three metallocenes and OsO4), ωB97M-V is off by a mean of 0.31 Å³ (3.6%), which passes the limit of 6% that was set beforehand, as do its trends."], "members": [{"member": "Si(NH2)2", "ωB97M-V": 7.67}, {"member": "Si(NH2)(NMe2)", "ωB97M-V": 11.4}, {"member": "Si(NMe2)2", "ωB97M-V": 15.3}]}]}